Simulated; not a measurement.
{"formula": "CsK3Cu2P2", "space_group": "Pm", "property": "band gap", "method": {"name": "HSE06, without phonons or spin–orbit coupling, but for the values that name the coupling", "program": "dft", "known_error": "In our tests on 80 compounds of Cu or Ag, HSE06 missed the measured gap by 0.35 eV on average, and was usually too narrow."}, "structure": {"cell": {"a": 5.947, "b": 5.767, "c": 6.677, "beta": 108.31}, "sites": [["Cs", "1a", 0, 0, 0], ["K", "1a", 0.3529, 0, 0.6811], ["K", "1b", 0.1069, 0.5, 0.353], ["K", "1b", 0.7627, 0.5, 0.6755], ["Cu", "2c", 0.5616, 0.2565, 0.1854], ["P", "1a", 0.7544, 0, 0.4275], ["P", "1b", 0.3589, 0.5, 0.9367]], "relaxed_in": "r²SCAN+rVV10", "starting_structure": "a calculated one from the Open Quantum Materials Database"}, "values": {"band_gap_eV": 1.66, "gap_type": "direct", "valence_top_at": "Γ", "conduction_bottom_at": "Γ", "least_direct_gap_eV": 1.66, "band_gap_with_spin_orbit_eV": 1.66}, "ground_state": {"method": "r²SCAN+rVV10", "program": "dft", "energy_above_hull_meV_per_atom": 17, "band_gap_eV": 1.11, "magnetic_order": "none"}, "notes_on_the_results": {"notes": ["Spin–orbit coupling doesn't change the gap in r²SCAN on this structure, and so is taken not to change HSE06's."]}, "run_times": {"this_property": ["HSE06 single point with band energies (8 atoms, 80 k-points, bands at 4 k-points): 20 s on 16 vCPUs (Intel Xeon).", "r²SCAN single point, 2 runs (8 atoms): 9 s (40 k-points) and 20 s (200 k-points) on 4 vCPUs (Intel Xeon).", "r²SCAN single point with band energies, 2 runs (8 atoms, 40 k-points): 13 s (bands at 16 k-points) and 23 s (bands at 111 k-points) on 4 vCPUs (Intel Xeon).", "r²SCAN+SOC single point with band energies (8 atoms, 40 k-points, with a search for the band edges over many further k-points): 28 s on 16 vCPUs (Intel Xeon).", "Together these used 17 vCPU-minutes.", "Of these, the runs added for a study of the band edges with spin–orbit coupling (methods run: r²SCAN, r²SCAN+SOC) used 12 vCPU-minutes.", "A calculation may also rest on runs that weren't added for it."]}}